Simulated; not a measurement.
{"formula": "ScRhAgIn", "space_group": "F-43m", "property": "orbital make-up of the electronic states", "method": {"name": "r²SCAN, with Löwdin's projections of the states", "program": "our DFT code", "known_error": "In our tests on 61 crystals, our DFT code and VASP agreed within 0.05 eV on a centre and 1 point on a share nine times in ten, but another choice of orbitals often changes a share by 10 to 60% of itself, and typically moves a centre by 0.1 eV, or by 0.3 for an early metal's d and 0.7 for a metal's p."}, "notes": ["Our DFT code projects the states on free atoms' orbitals, made orthogonal by Löwdin's method, and our own script averages over energy, so counts and shares are approximate.", "A shell's centre is the mean energy of the middle 80% of its filled states, over all its element's atoms, and its marks are the means around their 10% and 90% points. Its count includes its share of the bonds, so a formally empty shell has one too.", "Energies are from the Fermi level, and states are counted down to −12 eV, or −17 for Sc 3d, In 5s and In 5p. A shell may have gaps between its marks, so its centre is a mean and needn't be a level. Weight in a distant band can pull a mark far out, and the centre too.", "Densities of states are of both spins, and are converged to about 5%, except beside narrow peaks and in dips. Those at the Fermi level are averaged over about 0.1 eV, so beside a steep edge they take in its tail.", "The rest of the states lies in shells that aren't named, such as most elements' outer s, or in no orbital, as between the atoms. Most metals' empty p shells aren't projected on, so their neighbours' counts and shares take in part of that weight.", "The d shell of Sc is wide enough to take in part of the neighbours' states, so its weight in the filled states and at the Fermi level can be too high.", "These states are calculated without spin–orbit coupling, which would split In 5p."], "values": {"filled_shells": {"Sc 3d": {"electrons_per_atom": 1.8, "centre_eV": -2.29, "lower_mark_eV": -5.8, "upper_mark_eV": -0.3}, "Rh 4d": {"electrons_per_atom": 8.5, "centre_eV": -2.19, "lower_mark_eV": -3.6, "upper_mark_eV": -1.1}, "Ag 4d": {"electrons_per_atom": 9.7, "centre_eV": -5.63, "lower_mark_eV": -6.2, "upper_mark_eV": -4.6}, "In 5s": {"electrons_per_atom": 1.2, "centre_eV": -6.46, "lower_mark_eV": -8.0, "upper_mark_eV": -2.3}, "In 5p": {"electrons_per_atom": 2.6, "centre_eV": -2.99, "lower_mark_eV": -5.9, "upper_mark_eV": -0.4}}, "states_at_the_fermi_level_per_eV_per_atom": 0.55, "mean_states_per_eV_per_atom_in_ranges_from_the_fermi_level": {"−1.5 to 0 eV": 0.5, "−0.3 to 0 eV": 0.6, "0 to 0.3 eV": 0.53, "0 to 1.5 eV": 0.43}, "shares_at_the_fermi_level_percent": {"Sc 3d": 32, "Rh 4d": 28, "In 5p": 24, "Ag 4d": 4, "In 5s": 2, "the rest": 10}, "states_at_the_fermi_level_per_eV_per_atom_of_its_element": {"Sc 3d": 0.7, "Rh 4d": 0.61, "Ag 4d": 0.081, "In 5s": 0.054, "In 5p": 0.54}}, "structure": {"cell": {"a": 6.57}, "sites": [["Sc", "4a", 0, 0, 0], ["Rh", "4c", 0.25, 0.25, 0.25], ["Ag", "4d", 0.75, 0.75, 0.75], ["In", "4b", 0.5, 0.5, 0.5]], "relaxed_in": "r²SCAN", "starting_structure": "a calculated one from the Alexandria database"}, "ground_state": {"method": "r²SCAN", "program": "our DFT code", "energy_above_hull_meV_per_atom": 86, "magnetic_order": "none"}, "notes_on_the_results": {"notes": ["Within 1.5 eV of the Fermi level the density of states, per eV and atom and averaged over about 0.1 eV, is highest (0.69) at the lower end of that range. Within 1.5 eV of the Fermi level it is lowest (0.21) at +1.20 eV."]}, "run_times": {"this_property": ["Our DFT code, r²SCAN single point with density of states (4 atoms, 9×9×9 k-mesh, 17×17×17 k-mesh for the density of states): 19 s on 4 vCPUs (AMD EPYC)."]}}